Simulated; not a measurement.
{"formula": "ScTa3Ru4", "space_group": "Pmmm", "property": "magnetic ground state among collinear orders", "method": {"name": "r²SCAN", "program": "dft", "known_error": "On metals with no moment on V to Ni or in an f shell in our tests, it told rightly whether a magnet has a net moment or is an antiferromagnet in 4 of 7, gave moments to 7 of 18 that have no magnetic order, and made weak magnets' moments several times too large. Its competing phases and elements may have used any of our builds. Put on one zero, their energies agreed within 0.13 meV per atom in nine of ten, but about one magnetic run in fifty ended in another state."}, "notes": ["The moments are spins alone, and a site's is that within a sphere whose radius is about 0.4 of its atom's shortest bond.", "A label such as Ru1 counts that element's sites, in the structure's order.", "The values with spin–orbit coupling rest on a further run, with no atom moved and the spins started along c. All the others leave it out.", "The polarisation is averaged over about 0.1 eV.", "The magnetic orders were compared without spin–orbit coupling, which is strong on Ru, and can change which is lowest."], "caution": "Some of these results are doubtful; see the notes after them.", "values": {"magnetic_order": "ferromagnetic", "kind_of_order_is_decided_in_this_method": false, "net_moment_μB_per_formula_unit": 0.69, "magnetisation_T": 0.063, "site_moments_μB": {"Ru1": 0.14, "Ru2": 0.33, "Ru3": 0.17}, "spin_polarisation_at_fermi_level_percent": 53, "with_spin_orbit": {"sizes_of_spin_moments_μB": {"Ru": {"from": 0.12, "to": 0.3}}, "net_spin_moment_μB_per_formula_unit": 0.59}, "without_it_on_the_same_k_points": {"sizes_of_spin_moments_μB": {"Ru": {"from": 0.13, "to": 0.31}}, "net_spin_moment_μB_per_formula_unit": 0.6}, "list_of_orders": [{"order": "parallel spins", "energy_meV_per_magnetic_atom": 0}, {"order": "spins opposed in all of the Ru2–Ru2 pairs at 4.50 Å (0.2 μB on only 1/4 of the Ru)", "energy_meV_per_magnetic_atom": 2.9}, {"order": "no moments", "energy_meV_per_magnetic_atom": 3.2}]}, "structure": {"cell": {"a": 3.143, "b": 4.497, "c": 8.954}, "sites": [["Sc", "1a", 0, 0, 0], ["Ta", "1c", 0, 0, 0.5], ["Ta", "2r", 0, 0.5, 0.2487], ["Ru", "1f", 0.5, 0.5, 0], ["Ru", "1h", 0.5, 0.5, 0.5], ["Ru", "2s", 0.5, 0, 0.257]], "relaxed_in": "r²SCAN", "starting_structure": "a calculated one from the Alexandria database"}, "ground_state": {"method": "r²SCAN", "program": "dft", "energy_above_hull_meV_per_atom": 47}, "notes_on_the_results": {"notes": ["By their coarse meshes of k-points, the list's energies can be several meV off.", "The magnetic order is undecided, since the lowest states are too close to rank with confidence. One of them has opposed spins and no net moment, and the values are for another. DFT often gives a metal weak moments that the real one lacks, so this one's may not be real.", "This is the lowest state found from 23 collinear starts. The list's distances and energies, per magnetic atom, are from rougher runs with fewer k-points, on the structure relaxed from parallel spins. With the two compared states relaxed and with the full k-points, the best other state lies 2.1 meV per magnetic atom higher. The atoms that count as magnetic here are 3/4 of the Ru."]}}